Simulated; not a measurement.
{"material": "amorphous La₃₈Ti₃₃Zr₂₉ oxide", "nominal_atomic_percent": {"La": 13.52, "O": 64.41, "Ti": 11.74, "Zr": 10.32}, "how_its_cells_were_made": "The learned potential PET-MAD-S 1.6 cooled 6 melts of about 102 atoms (starting temperature 3700 to 4200 K) at 82 to 270 K/ps, with its pressure corrected to DFT's, to 45% of their starting temperature, and then to 300 K in a few ps. VASP, in r²SCAN+rVV10 without spin, then relaxed each glass's atoms and volume at 0 K. Springs kept the hot anions from pairing. So fast a quench leaves more disorder than a real glass has, and the composition may really crystallise or unmix.", "cells": 6, "density": {"method": "The volume that VASP's r²SCAN+rVV10 gave after the learned potential's quench.", "known_error": "It was 4% from the measured density (root mean square) in 45 oxide glasses and dense films.", "g_per_cm3": 5.32}, "thermal_conductivity": {"method": "Calculated by the harmonic theory of Allen and Feldman, in r²SCAN+rVV10 without spin, by our plane-wave PAW DFT code. That relaxed each cell's atoms again at its volume, to 0.003 eV/Å, and found its force constants by perturbation theory, at 500 eV and Γ. They were interpolated to 4×4×4 wavevectors, with the long-ranged forces of the Born charges. A mode's diffusivity sums its couplings to the others by the heat flux, and we gave that sum's delta function a Gaussian's standard deviation of 0.98 to 1 meV, which is four spacings of the lower half of the modes. The modes have Bose–Einstein statistics, and the structure is frozen at every temperature. Anharmonicity, the long free paths of sound waves, any electrons' heat and a film's interfaces are left out.", "known_error": "It usually reads low, and it failed its check on films. For about 55 bulk oxide glasses at room temperature, it gave a median 0.8 of the measured value, and 0.65 to 1.1 for eight in ten. About a quarter of those were measured as diffusivities, which we multiplied by our own heat capacities. For 19 oxide and nitride films the median was 0.8 too, but that range was 0.5 to 1.6, and it predicted the changes between one laboratory's films no better than assuming none. In–Zn and In–Ga–Zn oxides read 0.45 to 0.75, and no oxide of Hf or Zr could be checked. Other temperatures are nearly unchecked, and the cold values can be much lower still, as Si₃N₄'s was at 100 K.", "numerical_tests": "In tests on three to fourteen oxide cells each, other k-points, a higher cutoff or HSE06 moved the value at 300 K by under 2%. Twice the atoms moved Al₂O₃'s by 2%, and SiO₂'s by −1 ± 8%. VASP's force constants, with our own sum, agreed within 3% in two cells.", "cautions": ["Some of these results are doubtful; see the notes after them."], "at_300_k_w_per_m_k": 0.841, "its_standard_error_over_the_cells": 0.01, "by_cell_at_300_k_w_per_m_k": {"1": 0.788, "2": 0.818, "3": 0.874, "4": 0.836, "5": 0.876, "6": 0.854}, "thermal_diffusivity_at_300_k_mm2_per_s": 0.36, "by_temperature_w_per_m_k": {"100 K": 0.416, "150 K": 0.579, "200 K": 0.698, "250 K": 0.782, "300 K": 0.841, "400 K": 0.915, "500 K": 0.955, "600 K": 0.979}, "notes_on_the_results": {"cautions": ["In cell 1, some interpolated modes away from Γ are imaginary, and are left out."]}}, "minimum_thermal_conductivity": {"method": "Cahill and Pohl's formula, for comparison, with the speeds of sound from Voigt's averages of VASP's r²SCAN+rVV10 elastic constants. For those a learned potential proposed how the ions follow a strain.", "known_error": "For about 75 oxides and nitrides, the value at 300 K was a median 1.0 times the measured one, and 0.7 to 1.6 for eight in ten. Such cells' Young's moduli average about a fifth under the measured ones, so the speeds are probably a tenth low.", "longitudinal_and_transverse_speeds_km_per_s": [5.28, 2.66], "at_300_k_w_per_m_k": 0.91, "at_high_temperature_w_per_m_k": 1.0}, "thermodynamics": {"method": "Our harmonic sums over the same r²SCAN+rVV10 modes of our DFT code, at constant volume.", "known_error": "They weren't checked against measurements. They leave out anharmonicity, expansion, the glass transition and the configurational entropy.", "heat_capacity_j_per_g_k": {"100 K": 0.188, "150 K": 0.281, "200 K": 0.351, "250 K": 0.402, "300 K": 0.438, "400 K": 0.484, "500 K": 0.509, "600 K": 0.524}, "vibrational_entropy_at_300_k_j_per_k_and_mole_of_atoms": 20.9, "zero_point_energy_mev_per_atom": 64.2}, "vibrations": {"method": "Our sums over the same harmonic r²SCAN+rVV10 modes and Allen–Feldman diffusivities of our DFT code, with the cells pooled. A participation ratio is 1 where all atoms share a mode's energy equally.", "known_error": "They weren't checked against measurements. In four cells of various glasses, VASP's wavenumbers agreed within about 5 cm⁻¹ (root mean square). So small a cell describes the lowest band poorly, and overstates a localised mode's participation ratio.", "columns": ["per cent of the modes", "their mean diffusivity in mm²/s", "per cent of the conductivity at 300 K", "their mean participation ratio at Γ", "per cent of the infrared intensity at Γ, by the Born charges of every cell"], "by_wavenumber_per_cm": {"0 to 50": [1.9, 0.873, 5.8, 0.15, 0.2], "50 to 100": [7.9, 0.507, 14.2, 0.2, 1.2], "100 to 150": [9.8, 0.417, 14.1, 0.29, 2.6], "150 to 200": [9.4, 0.355, 11.3, 0.41, 5.9], "200 to 250": [9.4, 0.311, 9.5, 0.43, 8.4], "250 to 300": [8.9, 0.311, 8.6, 0.42, 9.1], "300 to 350": [8.3, 0.313, 7.6, 0.4, 11.1], "350 to 400": [8.0, 0.321, 7.0, 0.39, 10.1], "400 to 450": [7.4, 0.302, 5.7, 0.36, 11.4], "450 to 500": [6.1, 0.298, 4.3, 0.32, 8.3], "500 to 550": [5.3, 0.305, 3.5, 0.27, 8.1], "550 to 600": [4.2, 0.319, 2.7, 0.27, 7.4], "600 to 650": [3.1, 0.324, 1.8, 0.25, 6.1], "650 to 700": [2.9, 0.35, 1.6, 0.27, 3.7], "700 to 750": [2.9, 0.288, 1.2, 0.23, 2.7], "750 to 800": [2.6, 0.232, 0.8, 0.16, 2.1], "800 to 850": [1.6, 0.151, 0.3, 0.09, 1.3], "850 to 900": [0.2, 0.029, 0.0, 0.03, 0.2]}}, "dielectric_response": {"method": "Perturbation theory in r²SCAN+rVV10 by our DFT code, on a shifted 2×2×2 mesh, with the ions' part from the harmonic modes at Γ. One soft mode can dominate that part in a cell, so these are medians over every cell.", "known_error": "These weren't themselves checked against measurements. In 356 oxide cells both constants were a median 2% above those of a method in VASP, whose static constant erred by about 25% against measured oxides. That one was 1.6 to 1.8 times too high for five of nine films with much La or Zr, and only 0.4 to 0.6 of the four highest measured constants, those of Nb₂O₅, SrTa₂O₆, LaLuO₃ and a bismuth borate.", "electronic_dielectric_constant": 4.57, "static_dielectric_constant": 24.6, "mean_born_charges_e": {"La": 4.3, "O": -2.55, "Ti": 4.57, "Zr": 5.1}}, "notes_on_the_results": {"remarks": ["1 of the 6 melts showed Bragg peaks at first, and ended amorphous only when cooled again, faster."]}, "run_times": ["r²SCAN+rVV10 relaxation, perturbation theory with a field and Allen–Feldman sums in our DFT code, 6 runs (101 to 104 atoms): 463 to 737 s each on 16 vCPUs (AMD EPYC)."]}